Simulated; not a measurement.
{"formula": "Sc6Ru5Ge", "space_group": "Immm", "property": "relaxed structure and formation energy", "method": {"name": "r²SCAN", "program": "dft", "known_error": "On alloys and other crystals with few anions or none in our tests, it missed measured formation enthalpies by 0.05 eV per atom and volumes by 1.5% on average. Its competing phases and elements may have used any of our builds. Put on one zero, their energies agreed within 0.13 meV per atom in nine of ten, but about one magnetic run in fifty ended in another state."}, "notes": ["A learned potential took the relaxation's first steps, and DFT finished it. No distortion of lower symmetry was looked for, except any that an order of spins or orbitals brings, so the crystal may be unstable against one.", "The hull is built from a list of measured and predicted phases of these elements, in the same method. Most of those were relaxed by a learned potential and then loosely by DFT, which in a few left the potential's cell as it was.", "In our tests the cohesive energies of 22 transition metals missed by 0.4 eV per atom on average, and a compound carries its elements' errors in proportion.", "The states at the Fermi level are averaged over about 0.1 eV.", "A label such as Sc1 counts that element's sites, in the structure's order.", "The formation energy is relative to hcp Sc (ferromagnetic in r²SCAN, unlike the real metal; the moments lower that metal by about 40 meV per Sc atom), hcp Ru and diamond Ge.", "Our list of phases has no other structure of this formula, so none was compared."], "structure": {"cell": {"a": 4.519, "b": 6.507, "c": 13.556}, "sites": [["Sc", "4g", 0, 0.2351, 0], ["Sc", "8l", 0, 0.2572, 0.3288], ["Ru", "2b", 0, 0.5, 0.5], ["Ru", "4i", 0, 0, 0.1675], ["Ru", "4j", 0.5, 0, 0.3377], ["Ge", "2c", 0.5, 0.5, 0]], "relaxed_in": "r²SCAN", "before_relaxation": {"source": "a calculated one from the Alexandria database", "space_group": "Immm", "cell": {"a": 4.539, "b": 6.545, "c": 13.627}, "sites": [["Sc", "4g", 0, 0.2359, 0], ["Sc", "8l", 0, 0.2568, 0.3289], ["Ru", "2b", 0, 0.5, 0.5], ["Ru", "4i", 0, 0, 0.1676], ["Ru", "4j", 0.5, 0, 0.3377], ["Ge", "2c", 0.5, 0.5, 0]]}}, "values": {"formation_energy_eV_per_atom": -0.658, "energy_above_hull_meV_per_atom": 0, "cohesive_energy_eV_per_atom": 5.62, "band_gap_eV": 0.0, "states_at_fermi_level_per_eV_per_atom": 0.32, "unenhanced_sommerfeld_coefficient_mJ_per_K2_per_mol_of_atoms": 0.75, "density_g_per_cm3": 7.06, "volume_Å3_per_atom": 16.61, "magnetic_order": "none", "dimensions_of_bonding": 3, "is_polar": false, "nearest_neighbours_Å": {"Sc–Ru": 2.73, "Sc–Ge": 2.84}, "neighbours": {"Sc1": "6 Ru (2 at 2.73, 2 at 2.74 and 2 at 2.80 Å), 2 Ge at 2.84 Å and 6 Sc (1 at 3.06, 4 at 3.24 and 1 at 3.45 Å)", "Sc2": "7 Ru (2 at 2.75, 2 at 2.76 and 3 at 2.81 Å), 1 Ge at 2.86 Å and 6 Sc at 3.11 to 3.35 Å", "Ru1": "8 Sc (4 at 2.73 and 4 at 2.81 Å), 4 Ru at 3.20 Å and 2 Ge at 3.25 Å", "Ru2": "8 Sc (2 at 2.74, 2 at 2.75 and 4 at 2.76 Å) and 6 Ru (2 at 3.20, 2 at 3.23 and 2 at 3.25 Å)", "Ru3": "8 Sc (2 at 2.75, 2 at 2.80 and 4 at 2.81 Å), 2 Ge at 3.15 Å and 4 Ru (2 at 3.23 and 2 at 3.25 Å)", "Ge": "8 Sc (4 at 2.84 and 4 at 2.86 Å) and 6 Ru (4 at 3.15 and 2 at 3.25 Å)"}, "lowest_mixture_of_other_formulas": [{"formula": "Sc4Ru3Ge", "space_group": "R-3m", "share_of_atoms": 0.667, "formation_energy_eV_per_atom": -0.677, "structure_is_from": "Alexandria"}, {"formula": "ScRu", "space_group": "Pm-3m", "share_of_atoms": 0.333, "formation_energy_eV_per_atom": -0.559, "structure_is_from": "the Materials Project"}], "energy_above_that_mixture_meV_per_atom": -20}, "notes_on_the_results": {"notes": ["The relaxed crystal is itself among the listed phases, one from Alexandria.", "No lower state came from starting with parallel spins."]}, "run_times": {"relaxation_and_ground_state": ["The learned potential PET-MAD, first guess at the structure, which DFT may not use (12 atoms): 11 s on 4 vCPUs (AMD EPYC).", "r²SCAN single point, 4 runs (12 atoms): from 11 s (160 k-points, light settings) to 23 s (160 k-points, spin-polarised, light settings) on 4 vCPUs (AMD EPYC), summing to 71 s.", "r²SCAN single point (12 atoms, 480 k-points): 12 s on 16 vCPUs (AMD EPYC).", "r²SCAN relaxation, 2 runs (12 atoms): 10 s (192 k-points, 5 steps) and 15 s (480 k-points, 4 steps) on 16 vCPUs (AMD EPYC).", "r²SCAN single point with band energies (12 atoms, 240 k-points, bands at 194 k-points): 12 s on 16 vCPUs (AMD EPYC).", "Together these used 19 vCPU-minutes."]}}